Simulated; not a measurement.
{"formula": "Rb2Al2P2S9", "space_group": "Pmn2_1", "property": "relaxed structure and formation energy", "method": {"name": "r²SCAN+rVV10", "program": "dft"}, "notes": ["A learned potential took the relaxation's first steps, and DFT finished it. No distortion of lower symmetry was looked for, except any that an order of spins or orbitals brings, so the crystal may be unstable against one.", "The hull is built from a list of measured and predicted phases of these elements, in the same method. Most of those were relaxed by a learned potential and then loosely by DFT, which in a few left the potential's cell as it was.", "A label such as Rb1 counts that element's sites, in the structure's order.", "The formation energy is relative to bcc Rb, fcc Al, black P (measured enthalpies usually start from red P or else from white P, which lies higher) and orthorhombic S₈.", "Our list of phases has no other structure of this formula, so none was compared.", "The gap in r²SCAN+rVV10 is typically 20 to 30% too narrow, by our tests."], "structure": {"cell": {"a": 7.064, "b": 11.868, "c": 9.6}, "sites": [["Rb", "2a", 0, 0.0974, 0], ["Rb", "2a", 0, 0.6132, 0.3447], ["Al", "4b", 0.2421, 0.2969, 0.304], ["P", "2a", 0, 0.0574, 0.4242], ["P", "2a", 0, 0.3119, 0.6205], ["S", "2a", 0, 0.1325, 0.6251], ["S", "2a", 0, 0.3463, 0.821], ["S", "2a", 0, 0.3575, 0.1794], ["S", "2a", 0, 0.6504, 0.6947], ["S", "2a", 0, 0.8956, 0.4671], ["S", "4b", 0.2421, 0.1033, 0.3186], ["S", "4b", 0.2422, 0.3705, 0.525]], "relaxed_in": "r²SCAN+rVV10", "before_relaxation": {"source": "a guess, made by putting other elements into another crystal's structure, and relaxing or resizing it with learned potentials", "space_group": "Pmn2_1", "cell": {"a": 7.092, "b": 12.169, "c": 9.803}, "sites": [["Rb", "2a", 0, 0.1003, 0], ["Rb", "2a", 0, 0.6033, 0.3555], ["Al", "4b", 0.2408, 0.2909, 0.3095], ["P", "2a", 0, 0.057, 0.4251], ["P", "2a", 0, 0.305, 0.6198], ["S", "2a", 0, 0.1302, 0.6223], ["S", "2a", 0, 0.3399, 0.8159], ["S", "2a", 0, 0.3517, 0.1871], ["S", "2a", 0, 0.6563, 0.7047], ["S", "2a", 0, 0.8993, 0.4664], ["S", "4b", 0.241, 0.1022, 0.3209], ["S", "4b", 0.2415, 0.3627, 0.5261]]}}, "values": {"formation_energy_eV_per_atom": -0.982, "energy_above_hull_meV_per_atom": 0, "cohesive_energy_eV_per_atom": 3.91, "band_gap_eV": 2.94, "gap_is_direct": true, "least_direct_gap_eV": 2.94, "density_g_per_cm3": 2.37, "volume_Å3_per_atom": 26.82, "magnetic_order": "none", "dimensions_of_bonding": 3, "is_polar": true, "nearest_neighbours_Å": {"P–S": 1.96, "Al–S": 2.19, "Rb–S": 3.39}, "neighbours": {"Rb1": "9 S at 3.42 to 3.62 Å", "Rb2": "9 S at 3.39 to 3.77 Å", "Al": "4 S at 2.19 to 2.30 Å [AlS₄ tetrahedron]", "P1 and P2": "4 S at 1.96 to 2.13 Å", "S1": "2 P at 2.13 Å (114° apart) and 1 Rb at 3.62 Å", "S2 and S5": "1 P at 1.96 to 1.97 Å and 3 Rb at 3.42 to 3.57 Å", "S3": "2 Al at 2.21 Å (102° apart) and 2 Rb at 3.42 and 3.53 Å", "S4": "2 Al at 2.19 Å (112° apart) and 1 Rb at 3.39 Å", "S6 and S7": "1 P at 2.06 Å, 1 Al at 2.29 to 2.30 Å (P–S–Al 106 to 107°) and 2 Rb at 3.47 to 3.77 Å"}, "shortest_distances_of_other_pairs_Å": {"Al–Al": 3.42, "Rb–P": 4.05}, "lowest_mixture_of_other_formulas": [{"formula": "RbAlP2S7", "space_group": "C2", "share_of_atoms": 0.733, "formation_energy_eV_per_atom": -0.768, "structure_is_from": "OQMD"}, {"formula": "RbAlS2", "space_group": "C2/c", "share_of_atoms": 0.267, "formation_energy_eV_per_atom": -1.541, "structure_is_from": "Alexandria"}], "energy_above_that_mixture_meV_per_atom": -8}, "notes_on_the_results": {"notes": ["Through its 4 S, Al shares corners with 2 Al (Al–S–Al 102 to 112°) and 2 P. Through its 4 S, each P shares corners with 2 Al and 1 P (P–S–P 114°). That count leaves out Rb.", "No moments survive from a start with parallel spins.", "The band gap is direct, at the zone-boundary point k = (0, 0.5, 0). Here k is in the reciprocal axes of the conventional cell."], "on_the_method": {"known_error": "On compounds with a large volume per atom in our tests, it missed measured formation enthalpies by 0.06 eV per atom and volumes by 1.7% on average. Its competing phases and elements may have used any of our builds. Put on one zero, their energies agreed within 0.13 meV per atom in nine of ten, but about one magnetic run in fifty ended in another state."}}, "run_times": {"relaxation_and_ground_state": ["The learned potential PET-MAD, first guess at the structure, which DFT may not use (30 atoms): 17 s on 4 vCPUs (AMD EPYC).", "r²SCAN+rVV10 single point, 2 runs (30 atoms): 25 s (48 k-points) and 65 s (12 k-points, spin-polarised) on 16 vCPUs (Intel Xeon).", "r²SCAN+rVV10 relaxation (30 atoms, 12 k-points, 8 steps): 12 s on 16 vCPUs (AMD EPYC).", "r²SCAN+rVV10 single point with band energies, 3 runs (30 atoms, 12 k-points): from 15 s (bands at 7 k-points) to 21 s (bands at 22 k-points) on 16 vCPUs, summing to 52 s.", "Together these used 42 vCPU-minutes."]}}